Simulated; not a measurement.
{"material": "amorphous Ge₁₇Ag₅Se₅₀S₂₈", "nominal_atomic_percent": {"Ag": 5.0, "Ge": 17.0, "S": 28.0, "Se": 50.0}, "how_its_cells_were_made": "The learned potential PET-MAD-S 1.6 cooled 6 melts of about 100 atoms (starting temperature 1100 to 1300 K) at 13 to 15 K/ps, under 1 GPa and with its pressure corrected to DFT's, to 45% of their starting temperature, and then to 300 K in a few ps. VASP, in r²SCAN+rVV10 without spin, then relaxed each glass's atoms and volume at 0 K. The melts were cooled under a load, which was chosen to bring six trial glasses near their measured densities. So fast a quench leaves more disorder than a real glass has, and the composition may really crystallise or unmix.", "cell": "Number 5 of 6. One cell's values scatter about the glass's.", "atoms_in_the_cell": {"Ag": 4, "Ge": 17, "S": 28, "Se": 50}, "structure": {"method": "A learned potential's quench, last relaxed in r²SCAN+rVV10 by our DFT code.", "cubic_cell_side_angstrom": 14.218, "positions_angstrom": {"Ag": [[2.54, 4.01, 4.78], [10.26, 4.95, 2.69], [4.91, 0.15, 6.32], [0.51, 1.01, 7.2]], "Ge": [[9.27, 11.15, 6.39], [3.7, 4.94, 0.83], [10.14, 6.39, 12.22], [9.1, 0.46, 7.07], [2.27, 9.55, 2.42], [6.0, 4.25, 10.4], [3.48, 2.55, 8.48], [5.72, 4.91, 6.62], [1.26, 2.3, 2.14], [5.13, 8.27, 6.29], [7.61, 8.68, 4.57], [13.85, 7.8, 0.02], [12.01, 5.8, 5.86], [9.21, 4.66, 6.15], [3.88, 14.13, 2.34], [13.7, 0.59, 13.74], [0.23, 3.96, 7.92]], "S": [[10.74, 9.71, 7.29], [13.27, 12.67, 0.12], [0.02, 0.11, 11.57], [8.22, 14.09, 9.03], [7.58, 1.5, 5.8], [10.11, 13.14, 5.83], [7.28, 4.78, 5.03], [0.72, 1.94, 10.95], [7.32, 7.97, 6.71], [5.17, 2.26, 9.93], [12.1, 8.95, 13.34], [2.59, 1.23, 3.62], [3.15, 7.51, 2.54], [6.6, 5.51, 8.59], [4.15, 6.29, 5.81], [2.22, 10.03, 4.64], [2.03, 4.46, 2.28], [3.78, 10.76, 1.32], [3.31, 7.15, 0.48], [10.42, 7.91, 13.87], [8.28, 7.27, 2.9], [10.64, 1.92, 7.78], [4.8, 9.92, 9.61], [10.02, 6.73, 6.35], [13.1, 6.02, 1.13], [3.58, 11.62, 9.82], [9.25, 10.16, 4.36], [13.78, 13.51, 4.86]], "Se": [[9.57, 7.33, 10.12], [1.75, 1.33, 0.05], [2.24, 4.46, 9.13], [3.8, 8.51, 8.26], [13.13, 5.95, 7.94], [6.67, 7.01, 1.45], [13.97, 9.89, 8.42], [13.21, 7.24, 4.43], [5.94, 4.71, 1.63], [11.98, 2.1, 0.07], [3.4, 3.93, 12.89], [4.52, 5.64, 11.66], [10.27, 11.59, 12.24], [13.13, 13.12, 6.95], [2.64, 12.65, 0.93], [8.22, 5.29, 13.14], [11.09, 3.77, 4.96], [13.45, 6.53, 10.94], [4.81, 12.82, 4.16], [10.82, 1.6, 12.16], [2.57, 12.2, 4.82], [0.94, 6.75, 12.55], [4.46, 2.92, 6.31], [9.19, 12.88, 13.86], [8.74, 10.94, 10.58], [5.42, 9.51, 4.3], [5.15, 0.69, 13.05], [11.81, 7.11, 2.54], [2.85, 0.35, 8.11], [8.76, 0.73, 12.83], [9.53, 1.32, 2.63], [3.43, 11.79, 11.99], [9.17, 3.51, 8.26], [11.86, 12.68, 1.83], [0.23, 3.19, 5.72], [7.2, 10.93, 7.61], [5.57, 12.66, 12.53], [7.64, 0.55, 3.78], [5.67, 0.95, 1.12], [7.92, 8.76, 10.96], [6.42, 13.09, 8.27], [13.1, 11.76, 3.61], [13.33, 2.37, 9.4], [0.15, 9.67, 1.4], [8.98, 3.23, 1.38], [8.01, 3.62, 11.52], [13.29, 2.25, 2.66], [0.63, 12.08, 8.17], [11.95, 4.91, 11.76], [11.79, 10.29, 9.16]]}}, "density": {"method": "The volume that VASP's r²SCAN+rVV10 gave after the learned potential's quench.", "known_error": "It was about 4% under the measured density in 32 chalcogenide glasses and films.", "g_per_cm3": 3.76}, "thermal_conductivity": {"method": "Calculated by the harmonic theory of Allen and Feldman, in r²SCAN+rVV10 without spin, by our plane-wave PAW DFT code. That relaxed the cell's atoms again at its volume, to 0.003 eV/Å, and found its force constants by perturbation theory, at 420 eV and Γ. They were interpolated to 4×4×4 wavevectors, with the long-ranged forces of the Born charges. A mode's diffusivity sums its couplings to the others by the heat flux, and we gave that sum's delta function a Gaussian's standard deviation of 0.46 meV, which is four spacings of the lower half of the modes. The modes have Bose–Einstein statistics, and the structure is frozen at every temperature. Anharmonicity, the long free paths of sound waves, any electrons' heat and a film's interfaces are left out.", "known_error": "It usually reads low, and it failed its check on changes. For about 35 chalcogenide glasses and films at room temperature, it gave a median of about 0.75 of the measured value, and 0.6 to 1.15 for eight in ten. Most bulk selenides read about 0.7, as did Ge₂Sb₂Te₅, the best-measured film, while one laboratory's films and two Te-rich glasses mostly read high. It followed the changes among bulk Ge–Ga–Se glasses, but among like tellurides it did worse than assuming none. Other temperatures are unchecked, and many such glasses soften or crystallise below 600 K.", "at_300_k_w_per_m_k": 0.148, "along_x_y_and_z_at_300_k_w_per_m_k": [0.13, 0.167, 0.147], "by_temperature_w_per_m_k": {"100 K": 0.132, "150 K": 0.14, "200 K": 0.144, "250 K": 0.147, "300 K": 0.148, "400 K": 0.149, "500 K": 0.15, "600 K": 0.15}}, "dielectric_response": {"method": "Perturbation theory in r²SCAN+rVV10 by our DFT code, on one shifted k-point, with the ions' part from the harmonic modes at Γ. One soft mode can dominate that part in a cell.", "known_error": "These weren't checked against measurements, and defect levels in a quenched cell's gap can inflate them. In 99 chalcogenide cells the electronic constant was a median 6% above that of a method in VASP, and the static one 9%.", "electronic_dielectric_constant": 6.45, "static_dielectric_constant": 8.74, "mean_born_charges_e": {"Ag": 0.88, "Ge": 2.59, "S": -1.09, "Se": -0.34}}, "run_times": ["r²SCAN+rVV10 relaxation, perturbation theory with a field and Allen–Feldman sums in our DFT code (99 atoms): 1,943 s on 16 vCPUs (AMD EPYC)."]}